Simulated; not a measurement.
{"film": "amorphous Ga–Zn oxide (Ga:Zn = 2:1)", "defect": "an added H₂ molecule", "series": "H₂ molecules in amorphous Ga–Zn oxide (Ga:Zn = 2:1), from site to site", "method": "Plane-wave PAW DFT in our DFT code, at the one k-point (¼, ¼, ¼) and at the film's own fixed lattice. r²SCAN found the structures, with the middle of a smooth cutoff at 330 eV in the searches and then at 540 eV. HSE06, DD-PBE0 and HISS are single points at those structures, at 510 eV. DD-PBE0 has 1/ε∞ = 0.313 of exact exchange, by the film's calculated ε∞, and HISS is a double range-separated hybrid. An even number of electrons was relaxed without spin, and then tested for a lower magnetic state in r²SCAN, but in the hybrids only at saddles with a narrow gap. \"HSE06, relaxed\" is no single point, but has each structure converged again in HSE06. At each charge DFT relaxed starting structures about the site, and for a full shell that stayed there a learned potential proposed more. The lowest form at the site was taken, which needn't be the lowest in the cell. Where hops were searched, it then settled, step by step, into any lower minimum that it reaches with its electrons kept, either over less than 0.2 eV or, if that minimum is no hop away, by a way no higher than its lowest hop. Values are for the settled form unless they say otherwise. Only intact H₂ was searched, and a split pair may lie lower. Its turning is treated as a harmonic vibration, which is crude in a wide void. A formation energy has the Fermi level at the conduction edge, counts O from ½O₂ and H from ½H₂ at rest, and has Kumagai and Oba's correction for a charge's images. A level (q/q′) is the Fermi level at which those charges tie. Levels are counted from the same method's conduction edge in the perfect cell, with its atoms at rest, so a negative one is in the gap and a positive one in the band. That edge is at Γ, from a 2×2×2 mesh. Electrons that spread over more than a quarter of the atoms are the band's, and give no value. Atoms' shares and charges, lengths and harmonic wavenumbers are r²SCAN's. A free energy adds the ideal gas and three modes for each atom that comes or goes, and no other change in the film's vibrations or edges. To see whether the glass itself had relaxed, each full shell's form was undone, with any missing O put back in the best of up to 25 holes. A form one hop away wasn't, and may include such a gain. It's the end of one of the lowest few hops, and others may end lower. In, Ga and Zn count as bonded to O within 2.65, 2.35 and 2.5 Å, and to H within 2.45, 2.2 and 2.25. A bond to O is broken or made if it passes that by 0.15 Å on both sides. Coordinates are in Å from the O, the vacant site, the H or the middle of two H.", "film's_making": "The film is modelled by 8 cubic, periodic and stoichiometric cells of 168 atoms, with no surface and no hydrogen of their own. A learned potential cooled each from a melt, at 10 K/ps from 1,900 to 700 K, at no pressure. r²SCAN relaxed the cells to zero pressure, though a cube keeps a shear stress of about 1 GPa, and aged them: it put a vacancy (neutral, and +2) or a proton at each O, or a hydride beside each metal atom, relaxed, undid that and relaxed again, and kept any form that was over 0.04 eV lower with no O–O or metal–metal bond. A wider search can still find lower ones. A sputtered or ALD film isn't made so, and its structure may differ.", "known_errors": "At 34 sites r²SCAN's search was repeated with twice the effort and another seed. Of their 60 forms, 49 kept their energy within 0.05 eV. Seven came out lower, by up to 0.4 eV (about 30% of r²SCAN's gap), and four higher, by up to 0.75. Forms in five compositions were relaxed again in cells eight times as large, in r²SCAN at the lower cutoff and with no new search. Some bare vacancies then gave their electrons to the band, and fell by 0.4 to 1.5 eV (30% of r²SCAN's gap or more), so the small cell can hold forms that a film wouldn't. They were all three neutral ones whose filled level lay within 0.3 eV of the conduction edge, three of 13 from there to 0.7, and seven of nine at +1 within 0.6, but none of 13 deeper forms. With electrons kept at the defect, 39 levels moved by 0.05 eV (root mean square; 4% of that gap), and 81 formation energies by 0.06, but 20 others, in which more than five atoms move over 0.5 Å, by 0.18 (15%). At the same structures, 16 r²SCAN levels differed in VASP by 0.04 eV, and 40 formation energies by 0.07 (root mean squares; 3 and 5% of the gap). From each method's conduction edge, 29 levels lay on average 0.57 eV higher in r²SCAN than in the RPA with G₀W₀'s edge, and 0.40 higher in HSE06 (19 and 14% of G₀W₀'s gap). DD-PBE0's and HISS's differed from the RPA's by 2 and 5% of it (root mean squares), though their gaps are 17% wider.", "lab_check": "We found no measured energy of H₂ in such a film, so that is unchecked. In crystalline ZnO, r²SCAN's harmonic H–H stretch was 1.4% under the one that measured lines imply.", "cell": {"atoms": "Ga48 Zn24 O96", "side_Å": 12.8, "film's_density_g/cm³": 5.08}, "site": "cell 4, site 164, an O that was chosen beside its cell's widest void", "cell's_gap_eV": {"r²SCAN": 1.93, "HSE06": 3.16, "DD-PBE0": 4.5, "HISS": 4.12, "HSE06, relaxed": 3.23}, "charges": [{"charge": "0", "starting_structures": "33", "hydrogen_is": "H₂", "hydrogen": [{"nearest_O_Å": 2.551, "other_H_Å": 0.746, "Bader_charge_e": -0.04}, {"nearest_O_Å": 2.276, "other_H_Å": 0.746, "Bader_charge_e": 0.03}], "from_the_chosen_site_Å": 2.51, "film's_change": {"furthest_move": "Zn by 0.11 Å"}, "atoms_within_3.5_Å_xyz": "H 0.34 0.04 0.15; H -0.34 -0.04 -0.15; O -2.36 0.91 -0.61; Ga -0.70 -0.19 2.69; Ga 1.90 -1.17 -1.69; O 1.00 -2.50 -0.81; O 1.16 2.55 0.23; O 2.76 0.10 -0.65; O -1.21 -1.80 1.84; O 1.15 0.00 2.67; Zn 0.39 -2.78 0.97; O 0.75 -0.47 -2.89; O -1.47 1.40 2.39; Zn 1.55 1.83 2.10; Ga -2.45 1.87 0.94; Ga 2.49 1.90 -0.85; Zn -1.75 1.58 -2.28", "H's_wavenumbers_cm⁻¹": [4324, 547, 405, 393, 353, 327], "formation_energy_eV": {"r²SCAN": 0.09, "HSE06": 0.2, "DD-PBE0": 0.17, "HISS": 0.13, "HSE06, relaxed": 0.2}, "to_add_for_a_free_energy_eV": {"for its H, against 0.05 bar of H₂": {"100 °C": 0.59, "250 °C": 0.8, "400 °C": 1.0}}}], "note_on_the_runs": "A run of rough relaxations has up to four, with the time of all and the steps of the longest.", "run_times": ["rough r²SCAN relaxations of a search, in our DFT code, 10 runs (168 to 170 atoms): 84 to 3,800 s each on 4 vCPUs (AMD EPYC, Intel Xeon).", "relaxations with a learned potential, and not DFT (170 atoms): 7 s on one shared H100.", "r²SCAN relaxation and single point, in our DFT code (170 atoms): 16 s on one H100.", "single points in HSE06, DD-PBE0, HISS, with the search for lower states, in our DFT code (170 atoms): 40 s on one H100.", "HSE06 relaxation and single point, in our DFT code (170 atoms): 21 s on one H100.", "r²SCAN force constants by finite differences, in our DFT code (170 atoms): 625 s on 8 vCPUs (AMD EPYC 9755).", "the molecule H₂ in each method, in our DFT code (2 atoms): 56 s on one H200.", "rough r²SCAN relaxations of a search, in our DFT code (168 atoms): 7 s on one H200.", "r²SCAN relaxation and single point, in our DFT code (168 atoms): 10 s on one H200.", "single points in HSE06, DD-PBE0, HISS, with the search for lower states, in our DFT code (168 atoms): 38 s on one H200.", "HSE06 relaxation and single point, in our DFT code (168 atoms): 18 s on one H200.", "single points in r²SCAN, HSE06, DD-PBE0, HISS, with the search for lower states, in our DFT code (168 atoms): 110 s on one H200.", "single points in HSE06, with the search for lower states, in our DFT code (168 atoms): 33 s on one H200."]}